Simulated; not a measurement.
{"film": "Mo3Si", "face": "Mo₃Si(110)", "precursor": "MoO2Cl2", "co_reactants": ["SiH4", "H2"], "about": "A calculated cycle of thermal atomic layer deposition (ALD), in growth on one face of the film itself, so it says nothing of nucleation on another material. Its values are calculated, and use a measurement only where they say so. The precursor and the process may never have been tried, and volatility wasn't calculated. * marks an adsorbed species, (g) a gas and (s) a solid. Formulas show which atoms are joined, and no multiple bonds.", "caveat": "In rev-vdW-DF2's tests of this slab with Cl, CO and an adatom, a finer k-mesh than the energies' moved an energy of adsorption by up to 0.008 eV (0.5%), a wider cell (where the site was the same) by 0.005 eV (0.3%), and more held layers by 0.05 eV (3.1%), where the percentages are of those energies' mean size.", "series": ["Thermal ALD on Mo₃Si(110) with SiH4 and then H2, in which the metal's precursor changes", "Thermal ALD on Mo₃Si(110) from MoO2Cl2, in which the co-reactant changes", "Thermal ALD from MoO2Cl2 and SiH4 and then H2, in which the film or its face changes"], "conditions": "MoO2Cl2 at 10 Pa for 2 s, then SiH4 at 100 Pa for 10 s, then H2 at 100 Pa for 10 s, each followed by 5 s in vacuum.", "method": {"slab": "The slab was cut from the crystal at rev-vdW-DF2's lattice (a = 4.891 Å), and is 6.7 Å thick, with its lowest 44% of atoms held and Si outermost. In rev-vdW-DF2 it had the lowest surface energy of 15 endings of 5 low-index faces that aren't polar, each in its smallest cell, at chemical potentials midway between those of the film's equilibria with its two neighbouring solids.", "dft": "Plane-wave PAW DFT in our DFT code. Each adsorbed fragment and each step was calculated alone on a slab about 11 to 14 Å wide. Learned potentials proposed poses and paths, and rev-vdW-DF2 gave the structures and the adsorbates' harmonic vibrations. r²SCAN+rVV10, optB88-vdW and RPBE are single points on those. optB88-vdW is close kin to rev-vdW-DF2, so their agreement shows little. RPBE has no dispersion, and can leave a molecule unbound on those structures, which acts as a false barrier to its landing, so its kinetics means little for bulky precursors.", "network": "The steps were listed by rule: the loss of each ligand, the scissions of small fragments, chosen transfers of H and of ligands, and the ways to volatile products. A step outside that list may be faster. A metal complex or silane that any of our cycles doses is taken only in the pose in which it lands, even where a step makes it on the face. Some have a form that is lower by 0.2 to about 2 eV, so such a step can be far too slow.", "rates": "Harmonic transition-state theory, on the adsorbates' own modes less a saddle's lowest, with those under 50 cm⁻¹ raised to that, and ideal gases with their full entropy. There's no tunnelling, and equivalent paths count once. Diffusion and a molecule's landing in its adsorbed state are assumed to have no barrier. An atom joins or leaves a solid, with no barrier, as a bare adatom. On a flat face a lone one usually lies well above the solid, so the last ligand may leave more easily at a real step or island. A metal atom can also do so with one of the face's O, as at a kink, and in a further run with one halogen. Either can give etching, which may or may not be real. Where DFT's layers of a compound film's own elements, or of Al or Zn, gather into islands, atoms also pass straight between those and the solids, which can speed etching as well as growth, though a step's values are a lone adatom's. Other atoms first have to leave theirs.", "simulation": "Our own mean-field rate equations, with 15 sites a nm² and nothing fitted to measurements, ran from the clean face for up to 100 cycles. Residues can go on building up for thousands, so even a growth that isn't marked as still changing may later fall, or stop. By-products never return, one with a metal, Si or B but no C or H leaves no faster than its vapour pressure in that functional allows (where it isn't also a reactant, and the calculated solids and 100 Pa of O2 can make it up; RPBE's is often many powers of ten above the others', and can give false etching), and the face keeps its structure. In a cycle, residues stay on top and block the face, and a solid that their chemical potentials favour is only noted. The precursor was also run by itself, on the steps that all its cycles on this face share, and once more with its metal's carbides, nitrides, oxides and phosphides free to grow and one atomic layer of the film within reach. Any carbon of its own can also become graphite, with no barrier, in a third such run, and in no other. In those three its own O, and its N except on a nitride, are crowded as its other fragments are. No other solid has a surface of its own, so the model can miss the growth of an oxide that ends a real window. The cycles ended sooner only where they repeated exactly, or were very slow to integrate. Any others are marked as still changing if their deposit varied by over 5% plus 0.005 atoms a nm² in the last 30, unless they swing. A swing's mean can depend on the time steps. The metal and each calculated compound of the film's two elements can grow, with no barrier to nucleation or to mixing, though a bare metal atom reaches a compound only through its pure solid, and one atomic layer of the earlier film can react in each cycle, or in the whole of a reactant's run by itself. Many windows rest on that depth. Si or B that nothing takes up stays adsorbed, so its dose limits itself by assumption. Bare foreign adatoms that are under 1e-20 a site name no solid, unless the face also holds islands of them, or bare carbon chains.", "crowding": "A fragment's binding weakens as in DFT's layers of it, or of one with the same two or more atoms other than H, and steeply beyond the densest, which a small cell can make too sharp for a large ligand. Any other, and NH3, is raised by the layer's spreading pressure times its van der Waals footprint, and if it's volatile by at most its binding. Any attraction in DFT's layers is left out, unless single atoms gather into islands. A gas with a calculated vapour pressure counts as volatile above 1e-4 Pa, a sharp switch that can itself start or stop the growth. Only this cycle's own layers lend their curves, so another cycle on this face may crowd the same fragment differently. A molecule that may lie on top of the layer takes almost no room, so one that evaporates slowly can pile up past a layer. A metal complex's saddle is raised as its reactants are, and any other by the mean of its two sides. There are no hydrogen bonds between unlike species, so NH3 and H2O are hindered too much. In 5678 of our rev-vdW-DF2 calculations of a fragment or a saddle in a layer of another, made after this rule was chosen, the mean rise was 0.52 eV, and 0.80 eV by this rule, whose mean error was 0.50 eV (77% of the rises' mean size). 40% of those layers were of O, CO, Cl or F, and 75% on pure metals. A full layer can jam, since a step's products need their whole size in it, which can give a false lack of growth. Growth can be very sensitive to those sizes: making one residue 7% smaller cut one cycle's a hundredfold, and giving fragments that differ only in H their own sizes, in place of one, moved some onsets by over 200 K, in several functionals alike. The model also assumes that H crowds only H, that bare metal atoms crowd only each other, that a co-reactant's own O, N, halogen, Si, B, Al or Zn species crowd only each other (but for O beside a halide or oxide precursor), and that all the rest crowd each other. In DFT's layers those groups do crowd each other. The assumption stands in for a real layer's defects and for reactions on top of it, so the groups' amounts can add up to more than a real face holds. One further run has a single group."}, "checks_against_measurements": ["This model missed our pass mark against published processes (70% of each outcome right, and temperatures within 50 K, better than guessing their median and 75% in order). So did an earlier version, whose cases guided its changes. It ran at its own doses, on flat faces, and is fitted to no case, but wasn't built blind to any. Growth counted, self-limited or not, at any temperature that the paper tried, unless one foreign solid stayed favoured. The figures are rev-vdW-DF2's. Its new cases are too few for a pass. Of 6 processes that grew the metal, it grew it in 3, but all of those are just old cases with one more dose. In 6 that grew an oxide or a nitride, it grew no metal, but nothing else either. For 7 precursors, its temperatures of decomposition were a mean 219 K from the published ones (42% of the absolute temperature; +162 K with its sign), or 120 K (23%; +40 K) if their carbon can become graphite, against 85 K for guessing their median. Many of the published ones are only upper bounds, and one is disputed. On the old cases, which are no test of the changes, it grew the metal in 19 of the 24 that did (RPBE in 4, and rev-vdW-DF2 in 2 if every adsorbate crowds every other), and wrongly in 3 of the 11 that didn't. It was off by 78 K (16%; +58 K) in 18 lowest reported temperatures of growth, against 47 K for guessing, and by 267 K (50%; +255 K) in 8 of decomposition, or 126 K (24%; +37 K) with graphite, against 86 K. Temperatures outside 50 to 650 °C count as those ends, and without graphite 9 of the 15 precursors didn't decompose below 650 °C. Most of the processes that grew the metal burn the ligands of Ru, Rh or Ir, and none confirms the model's growth from a chloride, or of a silicide or an aluminide.", "Against the tabulated enthalpies of 26 whole reactions of 12 precursors (halides, carbonyls and RuO₄), for each molecule of precursor, the mean absolute error was 1.57 eV (47% of the mean size) in rev-vdW-DF2, 1.59 (47%) in r²SCAN+rVV10, 1.94 (57%) in optB88-vdW and 1.76 (52%) in RPBE. Every one was too far uphill in every method, so the methods' spread doesn't show this error. VASP repeated three of them in all but RPBE, and was a further 0.05 to 0.36 eV uphill (2% to 13% of the error). In rev-vdW-DF2, 93 differences between them of over 0.3 eV (5.1 on average) were 15% off, and 95% had the right sign. So rev-vdW-DF2 missed our pass mark (0.5 eV and 15%). For 3 that burn two precursors' ligands, the mean absolute error was 5.53 eV (8.9% of the mean size) in rev-vdW-DF2, 4.46 (7.1%) in r²SCAN+rVV10, 5.67 (9.1%) in optB88-vdW and 4.88 (7.8%) in RPBE. So rev-vdW-DF2 missed our pass mark (the same).", "Against 15 barriers of small molecules on Ru, Rh, Ir and NiAl, derived from measurements (three are those of functionals that match molecular beams, one of them RPBE), the mean absolute error was 0.41 eV (46% of the mean size) in rev-vdW-DF2, 0.50 (55%) in r²SCAN+rVV10, 0.35 (39%) in optB88-vdW and 0.16 (18%) in RPBE. On average rev-vdW-DF2 put the 7 from the gas 0.56 eV (77%) too low, the 5 splittings on the surface 0.29 eV (31%) too low and the 3 recombinations 0.28 eV (22%) too high. In rev-vdW-DF2, 29 differences between them of over 0.2 eV (0.87 on average) were 58% off, and 86% had the right sign. So rev-vdW-DF2 missed our pass mark (0.2 eV and 25%, with differences under 50% off and 85% right in sign). RPBE met it. Trends between faces are barely tested. No measured case had a halogen, a precursor or a large ligand, or was on Mo or a silicide.", "Against 9 binding energies of H, O and small molecules on Ru, Rh and Ir, derived from measurements, the mean absolute error was 0.33 eV (29% of the mean size) in rev-vdW-DF2, 0.49 (43%) in r²SCAN+rVV10, 0.33 (29%) in optB88-vdW and 0.29 (25%) in RPBE. In rev-vdW-DF2, all of them were too strong. RPBE's error is mostly that of NH₃ and two alkanes, which it binds too weakly or not at all. In rev-vdW-DF2, 7 differences between them of over 0.2 eV (0.61 on average) were 25% off, and 100% had the right sign. So rev-vdW-DF2 missed our pass mark (0.2 eV and 25%, with differences under 50% off and 85% right in sign). Trends between faces are barely tested. No measured case had a halogen, a precursor or a large ligand, or was on Mo or a compound."], "this_network": {"fragments": 45, "steps": {"with a saddle": 66, "with no saddle on their lowest proposed path": 4, "with an estimated top": 2, "dropped, since a fragment of theirs falls apart by itself": 1}, "layers": 9}, "how_steps_are_given": "Each functional's list is the reaction energy and the barrier (electronic, in eV), and log10 of the rate constant per second at 200, 300 and 400 °C. All are for the bare face, and count from reactants that lie apart, so crowding changes them. A rate is the constant times each reactant's coverage, and a landing's is for one site at its dose's pressure. The bonds and the prefactor are rev-vdW-DF2's, and the prefactor goes with the electronic barrier at 300 °C. The lists of fastest steps rank only scissions, chosen transfers and desorption, and not additions or most other reverse steps, which may be faster.", "cycle": {"simulation": "rev-vdW-DF2's at 275 °C", "outcome": "self-limited growth, off the film's composition, with solid SiO2 favoured", "its last cycle's balance for each Mo atom, to two figures, without traces but with side reactions, which an endless supply of gas can make huge": "1.5 MoO2Cl2(g) + 3 SiH4(g) → MoSi2(s) + 0.46 MoOCl3(g) + 0.77 SiCl2(g) + 0.25 SiH3OH(g) + 3.3 H2(g) + 2.2 H2O(g)", "route": "One closed route along that cycle's net flows, for one unit of MoSi2. Others run beside it, so its net reaction needn't be the balance. On balance this route takes up no H2.", "net": {"reaction": "MoO2Cl2(g) + 3 SiH4(g) → MoSi2(s) + SiCl2(g) + 4 H2(g) + 2 H2O(g)", "electronic energy, and free energy at 200, 300 and 400 °C with each gas at 1 bar, in eV": {"rev-vdW-DF2": [-1.5, -2.95, -3.29, -3.63], "r²SCAN+rVV10": [-1.44, -2.89, -3.22, -3.56], "optB88-vdW": [-0.78, -2.23, -2.57, -2.91], "RPBE": [-0.74, -2.19, -2.52, -2.86]}, "agreement": "The functionals agree on the sign at 300 °C, where they differ by up to 0.77 eV, or 27% of its mean size.", "by_other_methods": {"about": "Enthalpy at 298 K, partly from measurement. The gases and the solid's free atoms are in each method, in Gaussians, with rev-vdW-DF2's vibrations. The atoms condense by their elements' measured enthalpies of sublimation (CRC Handbook, 2000), and a compound forms from its elements in rev-vdW-DF2. It has no spin–orbit coupling, whose lowering of a heavy atom would put deposition further downhill. No rate or simulation uses it. Against the tabulated enthalpies of 12 reductions of gaseous halides and oxides by H₂, the mean absolute error was 0.46 eV (20% of the mean size) in ωB97M-V, 0.55 (23%) in ωB97M(2) and 0.35 (15%) in CCSD(T). So ωB97M-V missed our pass mark (0.5 eV and 15%). On the 26 reactions by which the slabs' methods were checked, the mean absolute error was 0.72 eV (21% of the mean size) in ωB97M-V, 0.85 (25%) in ωB97M(2) and 0.32 (9.4%) in CCSD(T). On the 3 that burn ligands, the mean absolute error was 1.68 eV (2.7% of the mean size) in ωB97M-V, 1.68 (2.7%) in ωB97M(2) and 0.32 (2.1%) in CCSD(T) (on the 1 that gave a value). No scored case had Rh or Ir.", "enthalpy_at_25_°C_eV": {"CCSD(T)": -2.72, "ωB97M-V": -3.08, "ωB97M(2)": -2.03}}}, "doses": [{"dose": "MoO2Cl2", "sum": "8/7 MoSi2(s) + MoO2Cl2(g) → 3/7 Mo5Si3(s) + SiCl2(g) + 2 O*", "steps": [{"step": "MoO2Cl2(g) → MoO2Cl2*", "rev-vdW-DF2": [-2.97, 0.0, 3.8, 3.7, 3.7], "r²SCAN+rVV10": [-3.19, 0.0, 3.8, 3.7, 3.7], "optB88-vdW": [-2.95, 0.0, 3.8, 3.7, 3.7], "RPBE": [-0.97, 0.0, 3.8, 3.7, 3.7]}, {"step": "MoO2Cl2* → MoO2Cl* + Cl*", "rev-vdW-DF2": [-0.13, 0.3, 9.6, 10.2, 10.6], "r²SCAN+rVV10": [-0.15, 0.3, 9.7, 10.2, 10.6], "optB88-vdW": [-0.12, 0.32, 9.4, 10.0, 10.5], "RPBE": [-0.59, 0.0, 12.9, 12.9, 12.9], "bonds_at_the_saddle": "Mo–Cl 3.25 Å", "log10_prefactor": 12.8}, {"step": "MoO2Cl* → MoO2* + Cl*", "rev-vdW-DF2": [-0.09, 0.36, 9.1, 9.8, 10.2], "r²SCAN+rVV10": [0.0, 0.44, 8.3, 9.1, 9.6], "optB88-vdW": [-0.08, 0.35, 9.2, 9.8, 10.3], "RPBE": [-0.13, 0.45, 8.1, 8.9, 9.5], "bonds_at_the_saddle": "Mo–Cl 3.69 Å", "log10_prefactor": 12.9}, {"step": "MoO2* → MoO* + O*", "rev-vdW-DF2": [0.81, 1.22, 0.1, 2.4, 3.9], "r²SCAN+rVV10": [0.9, 1.28, -0.5, 1.9, 3.5], "optB88-vdW": [0.82, 1.21, 0.2, 2.4, 4.0], "RPBE": [0.94, 1.32, -1.0, 1.4, 3.1], "bonds_at_the_saddle": "Mo–O 2.89 Å", "log10_prefactor": 13.1}, {"step": "MoO* → Mo(s) + O*, as at a kink, with no saddle by assumption", "reaction_energy_eV": {"rev-vdW-DF2": -0.57, "r²SCAN+rVV10": -0.6, "optB88-vdW": -0.57, "RPBE": -0.37}}, {"step": "SiCl2* → SiCl2(g)", "rev-vdW-DF2": [2.38, 2.38, -7.2, -3.0, -0.1], "r²SCAN+rVV10": [2.67, 2.67, -10.4, -5.6, -2.3], "optB88-vdW": [2.33, 2.33, -6.7, -2.6, 0.3], "RPBE": [1.65, 1.65, 0.5, 3.3, 5.3], "log10_prefactor": 17.9}, {"step": "SiCl* + Cl* → SiCl2*", "rev-vdW-DF2": [-0.01, 0.41, 8.0, 8.8, 9.3], "r²SCAN+rVV10": [0.02, 0.48, 7.3, 8.2, 8.8], "optB88-vdW": [-0.05, 0.39, 8.2, 9.0, 9.5], "RPBE": [0.03, 0.33, 8.8, 9.5, 9.9], "bonds_at_the_saddle": "Cl–Si 2.25 Å", "log10_prefactor": 12.4}, {"step": "5/7 MoSi2(s) → 1/7 Mo5Si3(s) + Si*", "times": "3", "reaction_energy_eV": {"rev-vdW-DF2": 0.2, "r²SCAN+rVV10": 0.25, "optB88-vdW": 0.17, "RPBE": 0.26}}, {"step": "1/2 Mo(s) + Si* → 1/2 MoSi2(s)", "times": "2", "reaction_energy_eV": {"rev-vdW-DF2": -0.33, "r²SCAN+rVV10": -0.4, "optB88-vdW": -0.3, "RPBE": -0.4}}, {"step": "Cl* + Si* → SiCl*", "rev-vdW-DF2": [0.14, 0.37, 8.5, 9.2, 9.6], "r²SCAN+rVV10": [0.07, 0.43, 7.8, 8.7, 9.2], "optB88-vdW": [0.07, 0.35, 8.7, 9.4, 9.8], "RPBE": [-0.12, 0.26, 9.6, 10.1, 10.5], "bonds_at_the_saddle": "Si–Cl 2.30 Å", "log10_prefactor": 12.5}]}, {"dose": "SiH4", "sum": "3/7 Mo5Si3(s) + 3 SiH4(g) → 15/7 MoSi2(s) + 6 H2(g)", "steps": [{"step": "SiH4(g) → SiH4*", "times": "3", "rev-vdW-DF2": [-1.39, 0.0, 5.2, 5.1, 5.1], "r²SCAN+rVV10": [-1.52, 0.0, 5.2, 5.1, 5.1], "optB88-vdW": [-1.25, 0.0, 5.2, 5.1, 5.1], "RPBE": [-0.84, 0.0, 5.2, 5.1, 5.1]}, {"step": "SiH4* → SiH3* + H*", "times": "3", "rev-vdW-DF2": [0.13, 0.2, 11.7, 12.0, 12.2], "r²SCAN+rVV10": [0.06, 0.23, 11.3, 11.7, 12.0], "optB88-vdW": [0.25, 0.25, 10.9, 11.4, 11.7], "RPBE": [0.23, 0.23, 11.1, 11.5, 11.9], "bonds_at_the_saddle": "Si–H 2.41 Å", "log10_prefactor": 13.8}, {"step": "SiH3* → SiH2* + H*", "times": "3", "rev-vdW-DF2": [0.09, 0.1, 11.9, 12.1, 12.3], "r²SCAN+rVV10": [0.13, 0.13, 11.4, 11.7, 12.0], "optB88-vdW": [0.1, 0.1, 11.8, 12.0, 12.2], "RPBE": [0.14, 0.14, 11.3, 11.6, 11.9], "bonds_at_the_saddle": "Si–H 2.32 Å", "log10_prefactor": 13.0}, {"step": "SiH2* → SiH* + H*", "times": "3", "rev-vdW-DF2": [0.23, 0.23, 10.7, 11.2, 11.5], "r²SCAN+rVV10": [0.19, 0.19, 11.1, 11.5, 11.8], "optB88-vdW": [0.29, 0.29, 10.1, 10.6, 11.1], "RPBE": [0.28, 0.28, 10.1, 10.7, 11.1], "bonds_at_the_saddle": "Si–H 2.43 Å", "log10_prefactor": 13.2}, {"step": "SiH* → Si* + H*", "times": "3", "rev-vdW-DF2": [0.02, 0.29, 10.3, 10.8, 11.1], "r²SCAN+rVV10": [0.04, 0.39, 9.2, 9.9, 10.3], "optB88-vdW": [0.14, 0.35, 9.6, 10.2, 10.6], "RPBE": [0.16, 0.37, 9.5, 10.1, 10.5], "bonds_at_the_saddle": "Si–H 1.86 Å", "log10_prefactor": 13.3}, {"step": "1/7 Mo5Si3(s) + Si* → 5/7 MoSi2(s)", "times": "3", "reaction_energy_eV": {"rev-vdW-DF2": -0.2, "r²SCAN+rVV10": -0.25, "optB88-vdW": -0.17, "RPBE": -0.26}}, {"step": "2 H* → H2*", "times": "6", "rev-vdW-DF2": [-0.2, 0.04, 13.0, 13.1, 13.1], "r²SCAN+rVV10": [-0.16, 0.1, 13.0, 13.1, 13.1], "optB88-vdW": [-0.27, 0.0, 13.0, 13.1, 13.1], "RPBE": [-0.3, 0.0, 13.0, 13.1, 13.1], "bonds_at_the_saddle": "H–H 1.39 Å", "log10_prefactor": 13.4}, {"step": "H2* → H2(g)", "times": "6", "rev-vdW-DF2": [0.38, 0.38, 11.6, 12.2, 12.5], "r²SCAN+rVV10": [0.45, 0.45, 10.9, 11.5, 12.0], "optB88-vdW": [0.32, 0.32, 12.2, 12.6, 12.9], "RPBE": [0.16, 0.16, 13.0, 13.1, 13.1], "log10_prefactor": 15.5}]}, {"dose": "H2", "sum": "2 H2(g) + 2 O* → 2 H2O(g)", "steps": [{"step": "H2(g) → H2*", "times": "2", "rev-vdW-DF2": [-0.38, 0.0, 5.8, 5.7, 5.7], "r²SCAN+rVV10": [-0.45, 0.0, 5.8, 5.7, 5.7], "optB88-vdW": [-0.32, 0.0, 5.8, 5.7, 5.7], "RPBE": [-0.16, 0.0, 4.8, 4.7, 4.7]}, {"step": "H2* + O* → OH* + H*", "times": "4", "rev-vdW-DF2": [0.16, 0.51, 7.7, 8.6, 9.2], "r²SCAN+rVV10": [0.08, 0.5, 7.8, 8.6, 9.2], "optB88-vdW": [0.2, 0.52, 7.6, 8.5, 9.1], "RPBE": [-0.05, 0.49, 7.9, 8.7, 9.3], "bonds_at_the_saddle": "H–H 0.95 Å, H–O 1.37 Å", "log10_prefactor": 13.0}, {"step": "2 OH* → H2O* + O*", "times": "2", "rev-vdW-DF2": [0.32, 0.32, 8.4, 9.1, 9.6], "r²SCAN+rVV10": [0.36, 0.36, 8.0, 8.7, 9.3], "optB88-vdW": [0.35, 0.35, 8.1, 8.8, 9.4], "RPBE": [0.6, 0.6, 5.4, 6.6, 7.5], "bonds_at_the_saddle": "O–H 1.22 Å, H–O 1.22 Å", "log10_prefactor": 11.9}, {"step": "H2O* → H2O(g)", "times": "2", "rev-vdW-DF2": [0.6, 0.6, 9.9, 10.8, 11.4], "r²SCAN+rVV10": [0.7, 0.7, 8.9, 10.0, 10.7], "optB88-vdW": [0.6, 0.6, 9.8, 10.8, 11.4], "RPBE": [0.2, 0.2, 13.0, 13.1, 13.1], "log10_prefactor": 16.1}, {"step": "2 H* → H2*", "times": "2", "values": "as above"}]}]}, "competing_reactions": {"fastest_steps_of_each_reactant_and_ligand": {"MoO2Cl2*": [{"step": "MoO2Cl2* → MoO2Cl* + Cl*", "values": "as above"}, {"step": "MoO2Cl2* → MoOCl2* + O*", "rev-vdW-DF2": [0.03, 0.72, 5.9, 7.2, 8.2], "r²SCAN+rVV10": [0.09, 0.72, 5.9, 7.3, 8.2], "optB88-vdW": [0.02, 0.7, 6.1, 7.4, 8.3], "RPBE": [-0.2, 0.55, 7.7, 8.7, 9.5], "bonds_at_the_saddle": "Mo–O 2.71 Å", "log10_prefactor": 13.6}, {"step": "MoO2Cl2* + Si* → MoO2Cl* + SiCl*", "rev-vdW-DF2": [0.01, 0.83, 3.7, 5.2, 6.3], "r²SCAN+rVV10": [-0.08, 0.79, 4.1, 5.6, 6.6], "optB88-vdW": [-0.04, 0.82, 3.7, 5.3, 6.3], "RPBE": [-0.71, 0.68, 5.3, 6.6, 7.5], "bonds_at_the_saddle": "Mo–Cl 3.60 Å, Cl–Si 2.19 Å", "log10_prefactor": 12.5}, {"step": "MoO2Cl2* → MoO2Cl2(g)", "rev-vdW-DF2": [2.97, 2.97, -12.4, -7.0, -3.3], "r²SCAN+rVV10": [3.19, 3.19, -14.7, -8.9, -4.9], "optB88-vdW": [2.95, 2.95, -12.2, -6.9, -3.2], "RPBE": [0.97, 0.97, 8.9, 10.6, 11.7], "log10_prefactor": 19.1}], "SiH4*": [{"step": "SiH4* → SiH3* + H*", "values": "as above"}, {"step": "SiH4* → SiH4(g)", "rev-vdW-DF2": [1.39, 1.39, 2.0, 4.5, 6.2], "r²SCAN+rVV10": [1.52, 1.52, 0.7, 3.4, 5.3], "optB88-vdW": [1.25, 1.25, 3.5, 5.7, 7.3], "RPBE": [0.84, 0.84, 8.0, 9.4, 10.4], "log10_prefactor": 16.8}, {"step": "SiH4* + Cl* → SiH3* + HCl*", "rev-vdW-DF2": [1.0, 1.37, -0.2, 2.2, 3.9], "r²SCAN+rVV10": [0.96, 1.44, -1.0, 1.6, 3.4], "optB88-vdW": [1.08, 1.36, -0.1, 2.3, 4.0], "RPBE": [0.95, 1.38, -0.3, 2.1, 3.9], "bonds_at_the_saddle": "Si–H 2.09 Å, H–Cl 1.51 Å", "log10_prefactor": 14.3}], "H2*": [{"step": "H2* → H2(g)", "values": "as above"}, {"step": "H2* → 2 H*", "rev-vdW-DF2": [0.2, 0.24, 10.7, 11.1, 11.3], "r²SCAN+rVV10": [0.16, 0.26, 11.1, 11.4, 11.6], "optB88-vdW": [0.27, 0.27, 9.9, 10.4, 10.7], "RPBE": [0.3, 0.3, 9.7, 10.2, 10.6], "bonds_at_the_saddle": "H–H 1.39 Å", "log10_prefactor": 13.2}, {"step": "H2* + O* → OH* + H*", "values": "as above"}]}, "the_precursor_alone": {"about": "One dose and purge of the precursor on the clean face at 400 °C, in rev-vdW-DF2's simulation.", "gases_given_off_less_taken_up_per_nm2": {"MoO2Cl2(g)": -10, "MoOCl3(g)": 5.8, "SiCl4(g)": 0.6, "MoCl4(g)": 0.014}, "left_on_each_nm2": {"O*": 14, "SiO*": 0.17}, "one_of_its_routes": "MoO2Cl2(g) → 1/3 Mo(s) + 2/3 MoOCl3(g) + 4/3 O*", "steps": [{"step": "MoO2Cl2(g) → MoO2Cl2*", "values": "as above"}, {"step": "MoO2Cl2* → MoO2Cl* + Cl*", "values": "as above"}, {"step": "MoO2Cl* → MoOCl* + O*", "rev-vdW-DF2": [0.12, 0.81, 4.6, 6.1, 7.1], "r²SCAN+rVV10": [0.15, 0.85, 4.2, 5.7, 6.8], "optB88-vdW": [0.12, 0.8, 4.7, 6.2, 7.2], "RPBE": [0.18, 0.99, 2.6, 4.4, 5.7], "bonds_at_the_saddle": "Mo–O 2.42 Å", "log10_prefactor": 13.2}, {"step": "MoOCl* → MoO* + Cl*", "times": "1/3", "rev-vdW-DF2": [0.6, 3.1, 4.7, 5.9], "r²SCAN+rVV10": [0.75, 0.97, 2.0, 3.8, 5.1], "optB88-vdW": [0.62, 0.89, 2.9, 4.6, 5.7], "RPBE": [0.63, 1.02, 1.5, 3.4, 4.7], "bonds_at_the_saddle": "Mo–Cl 3.73 Å", "log10_prefactor": 12.4}, {"step": "MoOCl* + Cl* → MoOCl2*", "times": "2/3", "rev-vdW-DF2": [0.03, 0.17, 10.4, 10.7, 10.9], "r²SCAN+rVV10": [0.09, 0.21, 9.9, 10.3, 10.6], "optB88-vdW": [0.02, 0.16, 10.5, 10.8, 11.0], "RPBE": [0.2, 0.41, 7.8, 8.5, 9.1], "bonds_at_the_saddle": "Mo–Cl 2.75 Å", "log10_prefactor": 12.2}, {"step": "MoOCl2* + Cl* → MoOCl3*", "times": "2/3", "rev-vdW-DF2": [0.19, 0.33, 8.8, 9.4, 9.9], "r²SCAN+rVV10": [0.18, 0.35, 8.6, 9.3, 9.7], "optB88-vdW": [0.19, 0.31, 9.0, 9.6, 10.0], "RPBE": [0.49, 0.49, 7.0, 8.0, 8.7], "bonds_at_the_saddle": "Mo–Cl 3.65 Å", "log10_prefactor": 12.4}, {"step": "MoOCl3* → MoOCl3(g)", "times": "2/3", "rev-vdW-DF2": [3.24, 3.24, -13.8, -8.0, -3.9], "r²SCAN+rVV10": [3.25, 3.25, -13.9, -8.0, -4.0], "optB88-vdW": [3.18, 3.18, -13.2, -7.4, -3.4], "RPBE": [1.2, 1.2, 8.0, 10.0, 11.4], "log10_prefactor": 20.5}, {"step": "MoO* → Mo(s) + O*, as at a kink, with no saddle by assumption", "times": "1/3", "values": "as above"}]}, "by_thermodynamics": {"about": "Each reactant's most favourable overall reaction by itself or with the film, whatever its rate, among the calculated solids and this network's gases, by rev-vdW-DF2's free energy at 300 °C.", "MoO2Cl2": {"reaction": "Mo3Si(s) + MoO2Cl2(g) → MoCl2(s) + SiO2(s) + 3 Mo(s)", "electronic energy, and free energy at 200, 300 and 400 °C with each gas at 1 bar, in eV": {"rev-vdW-DF2": [-3.62, -2.4, -2.17, -1.94], "r²SCAN+rVV10": [-4.18, -2.96, -2.73, -2.5], "optB88-vdW": [-4.03, -2.81, -2.58, -2.35], "RPBE": [-2.01, -0.79, -0.56, -0.33]}, "agreement": "The functionals agree on the sign at 300 °C, where they differ by up to 2.17 eV, or 108% of its mean size."}, "SiH4": {"reaction": "5/4 Mo3Si(s) + SiH4(g) → 3/4 Mo5Si3(s) + 2 H2(g)", "electronic energy, and free energy at 200, 300 and 400 °C with each gas at 1 bar, in eV": {"rev-vdW-DF2": [-0.94, -1.47, -1.57, -1.67], "r²SCAN+rVV10": [-0.94, -1.47, -1.57, -1.67], "optB88-vdW": [-0.76, -1.29, -1.38, -1.49], "RPBE": [-0.76, -1.28, -1.38, -1.49]}, "agreement": "The functionals agree on the sign at 300 °C, where they differ by up to 0.19 eV, or 13% of its mean size."}, "H2": "none"}, "decomposition_in_the_gas": {"method": "Single points in Gaussian bases in our DFT code, on PBE0-D3(BJ) structures, for the single steps that a search with the learned potential OrbMol-v2 found likeliest. Saddles have transition-state theory's rates, and bonds that break without one a ceiling, from rejoining at every collision. The rates are for 10 Pa of the vapour in 100 Pa of N2, and are forward ones alone, so less is lost where the products rejoin. Surfaces, chains and routes of several steps aren't counted, and can be far faster. Against 5 measured rates of silanes' and aluminium alkyls' eliminations at high pressure, the rates were off by a mean factor of 18.1 in ωB97M-V, 19.8 in PBE0-D3(BJ) and 86.0 in r²SCAN-D4. As free-energy barriers, in ωB97M-V, 8 differences between them of over 0.2 eV (0.68 on average) were 29% off, and 100% had the right sign. So ωB97M-V missed our pass mark (tenfold, with differences under 50% off and 85% right in sign). No transition metal's rate was checked, nor the slowing at low pressure. These rates aren't in the simulation.", "MoO2Cl2": {"fastest_at_400_°C": "MoO2Cl2 → MoO2Cl + Cl", "log10 of a ceiling on the calculated channels' forward rate per second at 200, 300 and 400 °C": {"ωB97M-V": [-27.8, -20.4, -15.4], "PBE0-D3(BJ)": [-28.8, -21.3, -16.1], "r²SCAN-D4": [-30.6, -22.7, -17.2], "ωB97M(2)": [-29.0, -21.4, -16.2], "CCSD(T)": [-27.8, -20.5, -15.4]}}, "SiH4": {"fastest_at_400_°C": "SiH4 → SiH2 + H2", "doubts": ["This molecule is one of the check's. At 837 °C and high pressure, ωB97M-V's rate for single molecules is 7.4 times too slow."], "log10 of the calculated channels' forward rate per second at 200, 300 and 400 °C": {"ωB97M-V": [-13.9, -9.4, -6.3], "PBE0-D3(BJ)": [-14.8, -10.2, -6.9], "r²SCAN-D4": [-15.2, -10.5, -7.2], "ωB97M(2)": [-14.9, -10.2, -7.0], "CCSD(T)": [-14.4, -9.8, -6.7]}}, "H2": {"fastest_at_400_°C": "H2 → 2 H", "log10 of a ceiling on the calculated channels' forward rate per second at 200, 300 and 400 °C": {"ωB97M-V": [-39.8, -31.6, -25.8], "PBE0-D3(BJ)": [-38.0, -30.1, -24.5], "r²SCAN-D4": [-39.4, -31.3, -25.6], "ωB97M(2)": [-39.8, -31.6, -25.8], "CCSD(T)": [-40.2, -31.9, -26.1]}}}}, "simulated_growth": {"about": "Simulated every 25 °C. Growth is the metal's atoms a nm² in the last cycle, and counts from 0.15. It's unlimited, as in chemical vapour deposition, if it's over 30 or if a dose of the precursor by itself still deposits over a quarter as much after 200 to 1,900 s of it, on the shared steps, which lack any traps or routes that this cycle's add. That deposit may then still be changing, by tenfold or more. What one reactant deposits otherwise is named at about that share, and etching is a net loss of the metal. Such rates assume an endless supply of gas. Self-limited growth needn't be saturated, since the cycle may clear the residues that stop a reactant by itself. A window is where growth is self-limited, the metal's share of the deposit is within 9 at.% of the film's, the precursor doesn't go on depositing with its residues, and no foreign solid is named. One is named only if it's favoured at the end of every dose (in unlimited growth, of the precursor's), among the elements and the incomplete set of compounds, nearly all binary, that were calculated. The face also has to hold over one atom a nm² of each of its foreign elements, even if only in whole ligands, so a solid may be favoured within a window too. Of several, the one that gains most for each of its atoms is named, though another may be more stable. Where the cycles swing, and no solid passes that test in all of them, one that passes it in over half of them is named. All four functionals put every checked deposition from a halide, a carbonyl or RuO4 too far uphill, by about half of its enthalpy's mean size, so a lack of growth, or etching, may be false even where they agree.", "doubt": "SiO leaves as fast as its vapour pressure in the model allows at 550 to 650 °C in rev-vdW-DF2; 550 to 650 °C in optB88-vdW; 425 to 550 °C in RPBE. That rate is an upper bound, and the pressure can be several powers of ten off, so any etching, onset or end of growth there is unsure. At 150 °C in optB88-vdW the cycles don't settle, but swing, and their mean is given. Such swings need the model's uniform layer, and may not be real. In rev-vdW-DF2 at 400 °C a dose converts or removes nearly all of the main solid in the one layer within reach, so with a deeper reach it might go on. Near or below the simulated amounts of O*, DFT's layers rebuild the face or react, so their saturation is unsure, and a real face may go on reacting.", "rev-vdW-DF2": {"outcomes": {"50 to 100 °C": "no growth of Mo3Si, with solid SiO2 favoured", "125 to 375 °C": "self-limited growth, off the film's composition, with solid SiO2 favoured", "400 to 475 °C": "self-limited growth, off the film's composition, with solid SiO2 favoured; a dose converts or removes nearly all of the main solid within reach, so the amounts may depend on that assumed depth", "500 to 650 °C": "self-limited growth, off the film's composition; a dose converts or removes nearly all of the main solid within reach, so the amounts may depend on that assumed depth"}, "°C": [100, 150, 200, 250, 300, 350, 400], "Mo in a cycle": [0.069, 0.17, 0.33, 0.65, 1.4, 2.8, 5.8], "Si in a cycle": [0.14, 0.34, 0.66, 1.3, 2.7, 5.5, 12], "Mo from the precursor alone": [0.0071, 0, 0, 0, -0.01, 0, 0], "at_100_°C_where_the_cycles_give_no_growth": {"left_on_each_nm2": {"Si*": 16, "MoO2*": 4.2, "O*": 0.45, "SiO*": 0.22}}}, "r²SCAN+rVV10": {"outcomes": {"50 to 125 °C": "no growth of Mo3Si, with solid SiO2 favoured", "150 to 525 °C": "self-limited growth, off the film's composition, with solid SiO2 favoured", "550 °C": "self-limited growth, off the film's composition", "575 to 650 °C": "self-limited growth, off the film's composition; a dose converts or removes nearly all of the main solid within reach, so the amounts may depend on that assumed depth"}, "°C": [100, 150, 200, 250, 300, 350, 400], "Mo in a cycle": [0.0089, 0.75, 0.38, 0.26, 0.48, 1.2, 2.6], "Si in a cycle": [0.018, 1.5, 0.76, 0.53, 0.95, 2.4, 5.1], "Mo from the precursor alone": [0, 0.028, 0, 0, 0, 0, 0], "where_the_layer_swings_from_cycle_to_cycle_so_that_the_last_ones'_mean_is_given": "175 °C", "at_125_°C_where_the_cycles_give_no_growth": {"left_on_each_nm2": {"Si*": 17, "MoO2*": 4.0, "O*": 0.85}, "most_limiting_step": "MoO2* → MoO* + O*, in the dose and purge of H2. Its barrier on the bare face is 1.28 eV. Made ten times faster both ways, it raises the growth a few cycles later from 0.12 to 0.77, the most of 17 tried that pile up no residue. Over the last 20 of 200 more cycles the mean growth is 0.77 with that haste, and 0.12 without."}}, "optB88-vdW": {"outcomes": {"50 to 250 °C": "no growth of Mo3Si, with solid SiO2 favoured", "275 to 450 °C": "self-limited growth, off the film's composition, with solid SiO2 favoured", "475 to 600 °C": "self-limited growth, off the film's composition, with solid SiO2 favoured; a dose converts or removes nearly all of the main solid within reach, so the amounts may depend on that assumed depth", "625 to 650 °C": "self-limited growth, off the film's composition; a dose converts or removes nearly all of the main solid within reach, so the amounts may depend on that assumed depth"}, "°C": [100, 150, 200, 250, 300, 350, 400], "Mo in a cycle": [0.06, 0.054, 0.049, 0.15, 0.47, 0.93, 1.6], "Si in a cycle": [0.12, 0.11, 0.098, 0.29, 0.94, 1.9, 3.3], "Mo from the precursor alone": [0.008, 0, 0, 0, 0, 0, 0], "earlier_cycles_that_did_grow_where_the_last_doesn't,_if_ten_or_more": {"125 °C": 18}, "where_the_layer_swings_from_cycle_to_cycle_so_that_the_last_ones'_mean_is_given": "150 and 625 °C", "at_250_°C_where_the_cycles_give_no_growth": {"left_on_each_nm2": {"O*": 14, "SiO*": 5.8, "Si*": 0.44}, "most_limiting_step": "2 OH* → H2O* + O*, in the dose and purge of H2. Its barrier on the bare face is 0.35 eV. Made ten times faster both ways, it raises the growth a few cycles later from 0.15 to 0.43, the most of 12 tried that pile up no residue. Over the last 20 of 200 more cycles the mean growth is 0.43 with that haste, and 0.15 without."}}, "RPBE": {"outcomes": {"50 to 200 °C": "no growth of Mo3Si, with solid SiO2 favoured", "225 to 325 °C": "self-limited growth, off the film's composition, with solid SiO2 favoured", "350 to 450 °C": "self-limited growth, off the film's composition, with solid SiO2 favoured; a dose converts or removes nearly all of the main solid within reach, so the amounts may depend on that assumed depth", "475 to 625 °C": "self-limited growth, off the film's composition; a dose converts or removes nearly all of the main solid within reach, so the amounts may depend on that assumed depth", "650 °C": "etching; a dose converts or removes nearly all of the main solid within reach, so the amounts may depend on that assumed depth"}, "°C": [100, 150, 200, 250, 300, 350, 400], "Mo in a cycle": [0, 0.016, 0.086, 0.49, 2.1, 5.0, 6.5], "Si in a cycle": [0.0056, 0.032, 0.17, 0.97, 4.2, 9.9, 13], "Mo from the precursor alone": [0, 0, 0, 0, 0, 0, -0.032], "still_changing_in_the_last_cycle": "125 to 150 °C", "earlier_cycles_that_did_grow_where_the_last_doesn't,_if_ten_or_more": {"150 °C": 19}, "at_200_°C_where_the_cycles_give_no_growth": {"left_on_each_nm2": {"O*": 12, "SiO*": 5.8, "Si*": 0.11}, "most_limiting_step": "H2* + O* → OH* + H*, in the dose and purge of H2. Its barrier on the bare face is 0.49 eV. Made ten times faster both ways, it raises the growth a few cycles later from 0.086 to 0.37, the most of 14 tried that pile up no residue. Over the last 20 of 200 more cycles the mean growth is 0.38 with that haste, and 0.086 without."}}, "rev-vdW-DF2, if every adsorbate crowds every other": {"50 to 275 °C": "no growth of Mo3Si, with solid SiO2 favoured", "300 to 350 °C": "self-limited growth, off the film's composition, with solid SiO2 favoured", "375 °C": "self-limited growth, with solid SiO2 favoured", "400 to 500 °C": "self-limited growth, off the film's composition, with solid SiO2 favoured; a dose converts or removes nearly all of the main solid within reach, so the amounts may depend on that assumed depth", "525 to 600 °C": "self-limited growth, off the film's composition, with solid SiO2 favoured", "625 to 650 °C": "self-limited growth, off the film's composition"}, "rev-vdW-DF2, if a metal atom can join or leave the film with one halogen, as at a kink": {"50 °C": "no growth of Mo3Si, with solid SiO2 favoured", "75 to 350 °C": "self-limited growth, off the film's composition, with solid SiO2 favoured", "375 to 475 °C": "self-limited growth, off the film's composition, with solid SiO2 favoured; a dose converts or removes nearly all of the main solid within reach, so the amounts may depend on that assumed depth", "500 to 650 °C": "self-limited growth, off the film's composition; a dose converts or removes nearly all of the main solid within reach, so the amounts may depend on that assumed depth"}}, "one_simulated_cycle": {"about": "Cycle 5 of rev-vdW-DF2's simulation at 275 °C, on each nm². Only the largest amounts are given.", "doses": [{"dose": "MoO2Cl2", "gases_given_off_less_taken_up": {"MoO2Cl2(g)": -1.3, "SiCl2(g)": 0.71, "MoOCl3(g)": 0.42}, "left_after_its_purge": {"O*": 14, "SiO*": 5.9}, "change_in_solids": {"MoSi2(s)": -0.31, "Mo5Si3(s)": 0.24}}, {"dose": "SiH4", "gases_given_off_less_taken_up": {"H2(g)": 5.6, "SiH4(g)": -2.8}, "left_after_its_purge": {"O*": 15, "SiO*": 5.5, "Si*": 1.5}, "change_in_solids": {"MoSi2(s)": 1.2, "Mo5Si3(s)": -0.24}}, {"dose": "H2", "gases_given_off_less_taken_up": {"H2(g)": -2.5, "H2O(g)": 2.0, "SiH3OH(g)": 0.23}, "left_after_its_purge": {"O*": 12, "SiO*": 5.3, "Si*": 1.4}, "change_in_solids": {}}]}, "simulated_window_up_to_400_°C": {"rev-vdW-DF2": "none", "r²SCAN+rVV10": "none", "optB88-vdW": "none", "RPBE": "none", "agreement": "No functional has one.", "rev-vdW-DF2, if every adsorbate crowds every other": "none", "rev-vdW-DF2, if a metal atom can join or leave the film with one halogen, as at a kink": "none", "self-limited growth, without the window's other conditions": {"rev-vdW-DF2": "125 to 400 °C", "r²SCAN+rVV10": "150 to 400 °C", "optB88-vdW": "275 to 400 °C", "RPBE": "225 to 400 °C"}}}